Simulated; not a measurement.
{"formula": "Zn2Si2As3P", "space_group": "C2", "property": "point defect", "of": {"defect": "Zn vacancy"}, "method": {"name": "r²SCAN supercell at one k-point, searched from several starting structures in PBEsol, corrected for its size, and set against HSE06's band edges", "program": "VASP 6.6.1, with our DFT code for the band edges and the permittivity, and pydefect 0.10.1 for the correction", "known_error": "This sort of defect wasn't checked systematically, but donors' levels deeper than 0.1 eV were 0.4 eV from measured ones on average, and anion vacancies' 0.6 eV; formation energies were 0.5 eV off for Schottky and Frenkel pairs, nearly all in halides, and a like calculation of neutral oxygen vacancies was 0.8 eV off."}, "notes": ["Charges from +2 to −2 were calculated, in a supercell of 48 atoms whose images lie 10.3 Å apart. There, at one mean-value k-point, away from Γ, VASP relaxed 31 defect structures with PBEsol, and then, with r²SCAN, the best at each charge that the defect held. A relaxation stops, often at its first step in the second functional, once it is predicted to gain under 4 meV more in the first or 8 meV in the second, and that gain is counted. One that runs out of steps may have up to 50 meV left. The size correction (after Kumagai and Oba) uses a static permittivity of 12.2 to 12.3 by axis.", "The remaining notes are on the crystal's structure and ground state.", "The gap in r²SCAN is typically 20 to 30% too narrow, by our tests."], "caution": "Some of these results are doubtful; see the notes after them.", "values": {"host_band_gap_eV": 1.79, "stable_charges": [0, -1, -2], "further_charges_may_be_stable": true, "transition_levels": [{"charges": "0/-1", "above_valence_band_eV": 0.12, "below_conduction_band_eV": 1.67, "kind": "probably a shallow acceptor"}, {"charges": "-1/-2", "above_valence_band_eV": 0.43, "below_conduction_band_eV": 1.36}], "formation_energy_with_fermi_level_at_valence_band_top_eV": {"+2": 2.67, "0": 2.45, "-1": 2.57, "-2": 3.0}, "formation_energy_with_fermi_level_in_mid_gap_eV": 1.21, "growth_for_these_energies": {"favours_the_defect": "most", "chemical_potentials_from_elements_at_0_K_eV": {"Zn": -0.78}, "in_equilibrium_with": ["solid ZnSiAs₂ from the Materials Project", "solid SiAs₂ from the Materials Project"]}, "opposite_growth": {"chemical_potentials_from_elements_at_0_K_eV": {"Zn": 0.0}, "in_equilibrium_with": ["elemental Zn"], "adds_to_formation_energy_eV": 0.78}, "unpaired_electrons": {"0": null, "-1": 1, "-2": 0}}, "structure": {"cell": {"a": 12.112, "b": 5.557, "c": 5.537, "beta": 116.85}, "sites": [["Zn", "4c", 0.1212, 0, 0.8621], ["Si", "4c", 0.1232, 0.514, 0.3786], ["As", "2a", 0, 0.2726, 0], ["As", "4c", 0.2499, 0.7599, 0.2611], ["P", "2b", 0, 0.74, 0.5]], "relaxed_in": "r²SCAN", "starting_structure": "a calculated one from the Materials Project"}, "ground_state": {"method": "r²SCAN", "program": "our DFT code", "energy_above_hull_meV_per_atom": 4, "magnetic_order": "none"}, "notes_on_the_results": {"notes": ["Aligned by the mean electrostatic potential, HSE06's valence-band top lies 0.24 eV below r²SCAN's, and its conduction-band bottom 0.12 eV above r²SCAN's, whose gap is 1.43 eV with the supercell's settings. Unless it is said below, a deep level stays put while those edges move, so its depth changes by that edge's shift.", "No positive state was found to be stable in the gap (though the crossing (+2/0) lies only 0.11 eV inside the valence band). At a charge of 0 and −1 the hole has a wide orbital made of the band's own states, so that hole's energy is counted from the valence-band top, and moves with it from r²SCAN to HSE06.", "At a charge of −2, its nearest P (at first 2.37 Å away) moves about 0.1 Å inwards, and its 3 nearest As (at first 2.45 Å away) move about 0.2 Å inwards. At a charge of −1, with one unpaired electron and 37% of the atoms' spin on two As, its nearest P (at first 2.37 Å away) moves about 0.15 Å inwards, and its 3 nearest As (at first 2.45 Å away) move about 0.2 Å inwards. At a charge of 0, its nearest P (at first 2.37 Å away) moves about 0.1 Å inwards, and its 3 nearest As (at first 2.45 Å away) move about 0.2 Å inwards.", "At a charge of +2 it or the atoms near it can rearrange, but the best such structure that was found misses being stable by 0.22 eV where it comes nearest: one P atom nearby moves 2.4 Å, into the empty site, and then has 3 As at 2.38 to 2.42 Å.", "These energies put the crystal 4 meV per atom above its competing phases of other formulas, which is within the functional's error, so it is taken as level with them, which narrows the chemical potentials' range or fixes them.", "The following capture's numbers are only for information, and aren't settled, since a carrier has a wide orbital, which so small a cell confines. At a charge of −1 the defect can capture an electron from the conduction-band bottom, which frees 1.36 eV. The atoms then move, by 1.3 amu^½ Å in mass-weighted distance, and give 0.12 eV to phonons, so the emission peaks at 1.24 eV. Of that relaxation, 0.02 eV is the correction for the cell's size, mostly for the ions' polarisation beyond it. The motion and its forces are only those within the cell. By the forces that set off that motion, the phonons' mean energy is 32 meV, and so the Huang–Rhys factor is 3.6. That makes the band 0.14 eV wide at half its height in the cold, and 0.19 eV at 300 K. The two states' parabolas cross 3.3 eV up, which is the classical barrier to capture without light. Any error in HSE06's gap passes into these energies.", "At a charge of 0 or above, the vacancy's holes can bond the anions around it in many ways. So further starting structures brought those anions together, or moved one towards the empty site. The most promising new structures, if any, were also relaxed in r²SCAN, and count where it finds them clearly lower. A still lower one isn't ruled out. The spin isn't settled, since with two unpaired electrons the charge of 0 lies only about 0.07 eV higher than with none.", "With the Fermi level at the valence-band top, Si on Zn's site and a distant vacancy of Si together cost 1.0 eV less, so there this vacancy may turn into such a pair.", "With the Fermi level at the valence-band top, the formation energy is 3.27 eV at a charge of +1. By these runs that charge is never stable, and in a larger cell the defect may not keep it.", "With the Fermi level less than 0.29 eV below the conduction-band bottom its energy is below zero, so it would form until it had pushed the Fermi level back.", "The level (0/−1) is probably shallow, since nearly all of its depth is the correction for the cell's size. Each charge's spin was chosen at a k-point that splits degenerate levels, and in PBEsol unless another came close there, so a higher one may be the true one. Only the nearest neighbours are listed, so longer bonds may be left out."]}, "run_times": {"this_property": ["Our DFT code, r²SCAN single point (8 atoms, 60 k-points): 9 s on 4 vCPUs (AMD EPYC).", "Our DFT code, HSE06 single point with band energies (8 atoms, 5×5×5 k-mesh, bands at 3 k-points): 1.8 min on 16 vCPUs (AMD EPYC).", "Our DFT code, r²SCAN single point with band energies (8 atoms, 135 k-points, bands at 4 k-points): 13 s on 4 vCPUs (AMD EPYC).", "Our DFT code, r²SCAN DFPT Γ-point phonons, permittivity and Born charges with their ground state (8 atoms, 128 k-points, 9×9×9 k-mesh for the density and further k-points of its own for the field's response): 88 s on 16 vCPUs (AMD EPYC).", "pydefect, finite-size charge corrections, 23 runs: 1 to 3 s each on 4 vCPUs (Intel Xeon), summing to 59 s.", "Its runs, timed or not, include those on the perfect crystal, and any on an element, but not those behind its hull of competing phases."]}}